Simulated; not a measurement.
{"formula": "Ag2Cd3P10", "space_group": "R3m", "property": "point defect", "of": {"defect": "Si on P's site", "site": ["P", "3a", 0, 0, 0.5343]}, "method": {"name": "r²SCAN supercell at one k-point, searched from several starting structures in PBEsol, corrected for its size, and set against HSE06's band edges", "program": "VASP 6.6.1, with our DFT code for the band edges and the permittivity, and pydefect 0.10.1 for the correction", "known_error": "Twenty-four acceptors' levels were 0.26 eV from measured ones on average, and mostly too deep; formation energies were 0.5 eV off for Schottky and Frenkel pairs, nearly all in halides, and a like calculation of neutral oxygen vacancies was 0.8 eV off."}, "notes": ["The remaining notes are on the crystal's structure and ground state.", "The gap in r²SCAN is typically 20 to 30% too narrow, by our tests."], "caution": "Some of these results are doubtful; see the notes after them.", "structure": {"cell": {"a": 7.642, "c": 18.471}, "sites": [["Ag", "3a", 0, 0, 0], ["Ag", "3a", 0, 0, 0.4004], ["Cd", "9b", 0.1288, 0.8712, 0.8713], ["P", "3a", 0, 0, 0.5343], ["P", "9b", 0.1598, 0.8402, 0.7293], ["P", "9b", 0.1773, 0.8227, 0.2408], ["P", "9b", 0.1782, 0.8218, 0.3592]], "relaxed_in": "r²SCAN", "starting_structure": "a guess, made by putting other elements into another crystal's structure, and relaxing or resizing it with learned potentials"}, "values": {"host_band_gap_eV": 1.53, "stable_charges": [0, -1], "transition_levels": [{"charges": "0/-1", "above_valence_band_eV": 0.58, "below_conduction_band_eV": 0.95}], "formation_energy_with_fermi_level_at_valence_band_top_eV": {"+1": 1.42, "0": 1.12, "-1": 1.69}, "formation_energy_with_fermi_level_in_mid_gap_eV": 0.93, "growth_for_these_energies": {"favours_the_defect": "most", "chemical_potentials_from_elements_at_0_K_eV": {"Si": -0.48, "P": -0.08}, "in_equilibrium_with": ["elemental Ag", "solid Ag₃P₁₁ from the Materials Project", "solid CdSiP₂ from the Materials Project"]}, "unpaired_electrons": {"0": 1, "-1": 0}, "capture_of_a_carrier": {"charge_before": 0, "captures": "electron", "zero_phonon_line_eV": 0.95, "relaxation_energy_eV": 0.16, "mean_phonon_energy_meV": 41, "huang_rhys_factor": 3.9, "classical_barrier_to_nonradiative_capture_eV": 0.97, "emission_peak_if_radiative_eV": 0.79, "emission_width_at_300_K_eV": 0.23}}, "ground_state": {"method": "r²SCAN", "program": "our DFT code", "energy_above_hull_meV_per_atom": 0, "magnetic_order": "none"}, "notes_on_the_results": {"notes": ["Charges from +1 to −1 were calculated, in a supercell of 60 atoms whose images lie 10.8 Å apart. There, at one mean-value k-point, away from Γ, VASP relaxed ten defect structures with PBEsol, and then, with r²SCAN, the best at each charge that the defect held. A relaxation stops, often at its first step in the second functional, once it is predicted to gain under 4 meV more in the first or 8 meV in the second, and that gain is counted. One that runs out of steps may have up to 50 meV left. The size correction (after Kumagai and Oba) uses a static permittivity of 12.7 to 12.9 by axis. Of three sites it is on the one that is lowest at a charge of −1, by 0.05 and 0.41 eV in PBEsol. Its other charges were started only there, and on another site its levels may differ. Of the four sites that P has, only three were calculated.", "Aligned by the mean electrostatic potential, HSE06's valence-band top lies 0.24 eV below r²SCAN's, and its conduction-band bottom 0.08 eV above r²SCAN's, whose gap is 1.20 eV with the supercell's settings. Unless it is said below, a deep level stays put while those edges move, so its depth changes by that edge's shift.", "No positive state was found to be stable in the gap (though the crossing (+1/0) lies only 0.31 eV inside the valence band).", "At a charge of −1, it has 3 P at 2.24 Å and 1 Ag at 2.44 Å, where P had 3 P at 2.19 Å and 1 Ag at 2.47 Å. At a charge of 0, with one unpaired electron and 41% of the atoms' spin on one Si and one Ag, it has 3 P at 2.23 Å and 1 Ag at 2.52 Å, where P had 3 P at 2.19 Å and 1 Ag at 2.47 Å.", "At a charge of 0 the defect can capture an electron from the conduction-band bottom, which frees 0.95 eV. The atoms then move, by 1.5 amu^½ Å in mass-weighted distance, and give 0.16 eV to phonons, so the emission peaks at 0.79 eV. Of that relaxation, 0.02 eV is the correction for the cell's size, mostly for the ions' polarisation beyond it. The motion and its forces are only those within the cell. By the forces that set off that motion, the phonons' mean energy is 41 meV, and so the Huang–Rhys factor is 3.9. That makes the band 0.19 eV wide at half its height in the cold, and 0.23 eV at 300 K. The two states' parabolas cross 0.97 eV up, which is the classical barrier to capture without light. Any error in HSE06's gap passes into these energies. Stiff modes rule the phonons' mean energy, so the Huang–Rhys factor is a lower bound. In our tests in GaN, this method's emission peaks were 0.15 to 0.9 eV too low.", "At a charge of +1, where it isn't stable, the last carriers may be the band's own, which only so small a cell holds near the defect. Only the nearest neighbours are listed, so longer bonds may be left out."]}, "run_times": {"this_property": ["Our DFT code, r²SCAN single point (15 atoms, 3×3×3 k-mesh): 4 s on 4 vCPUs (AMD EPYC).", "Our DFT code, HSE06 single point with band energies (15 atoms, 4×4×4 k-mesh, bands at 1 k-point): 99 s on 16 vCPUs (Intel Xeon).", "Our DFT code, r²SCAN single point with band energies (15 atoms, 4×4×4 k-mesh, bands at 4 k-points): 8 s on 4 vCPUs (AMD EPYC).", "Our DFT code, r²SCAN DFPT Γ-point phonons, permittivity and Born charges with their ground state (15 atoms, 4×4×4 k-mesh, further k-points of its own for the field's response): 64 s on 16 vCPUs (Intel Xeon).", "pydefect, finite-size charge corrections, 12 runs: 2 s each on 4 vCPUs (Intel Xeon), summing to 24 s.", "Its runs, timed or not, include those on the perfect crystal, and any on an element, but not those behind its hull of competing phases."]}}